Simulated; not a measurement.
{"formula": "TaNbTe4", "space_group": "P-6m2", "property": "Bader charges", "method": {"name": "r²SCAN+rVV10, with Bader's analysis of the density", "program": "our DFT code", "known_error": "In our tests on over 100 crystals, our DFT code's and VASP's mean charges of an element differed by 0.01 e in the median, and by about 0.3 e at most, in perchlorates, where our DFT code's match a calculation with all the electrons."}, "notes": ["A Bader charge is not an oxidation state: in a salt it's usually smaller, and in an alloy it also counts how the atoms share the space.", "Our own script averages the atoms' charges, and gives any maximum of the density on a bond between two like atoms of a non-metal or metalloid to those atoms.", "Electrons between the atoms, as in an electride, count as an atom's unless the density has a maximum there.", "The values leave out spin–orbit coupling.", "The remaining notes are on the crystal's structure and ground state.", "r²SCAN+rVV10 can give a metal moments that are too large, or that the real one lacks, and can choose the wrong order."], "caution": "The crystal's structure or ground state is in some doubt; see the notes after the results.", "values": {"mean_charges_e": {"Ta": 1.3, "Nb": 1.22, "Te": -0.63}, "mean_basin_volumes_Å3": {"Ta": 16.2, "Nb": 15.9, "Te": 33.6}}, "structure": {"cell": {"a": 3.693, "c": 14.108}, "sites": [["Ta", "1a", 0, 0, 0], ["Nb", "1d", "1/3", "2/3", 0.5], ["Te", "2g", 0, 0, 0.3704], ["Te", "2h", "1/3", "2/3", 0.1287]], "relaxed_in": "r²SCAN+rVV10", "starting_structure": "a calculated one from the Open Quantum Materials Database"}, "ground_state": {"method": "r²SCAN+rVV10", "program": "our DFT code", "energy_above_hull_meV_per_atom": 16, "magnetic_order": "ferromagnetic", "kind_of_order_is_decided_in_this_method": false}, "notes_on_the_results": {"notes": ["The remaining notes are on the crystal's structure and ground state.", "Another structure of this formula, one from the Materials Project in space group P1, lies 8 meV per atom below the crystal.", "The magnetic order is undecided, since the lowest states are too close to rank with confidence."]}, "run_times": {"this_property": ["Our DFT code, r²SCAN+rVV10 single point with Bader charges (6 atoms, 676 k-points, spin-polarised): 1.7 min on 4 vCPUs (Intel Xeon)."]}}